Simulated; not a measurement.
{"formula": "CuScAs2O7", "space_group": "C2", "property": "elastic stiffness", "method": {"name": "r²SCAN, from the stresses under strains of about 1% with the atoms relaxed, at 0 K", "program": "dft", "known_error": "In our tests of r²SCAN on semiconductors and insulators without moments, the bulk modulus was typically 6% from the measured one (167 crystals), and the shear modulus 4%, mostly too high (57)."}, "notes": ["The constants are the independent ones, in Voigt's notation, with x along a and y in the plane of a and b.", "The first three moduli are a polycrystal's, as Hill's means of Reuss's and Voigt's bounds, and they give the sound speeds and the Debye temperature. The hydrostatic bulk modulus is a single crystal's, in the limit of zero pressure. The minimum conductivity is Cahill's estimate of what vibrations alone would carry in the same solid fully disordered, at high temperature, and isn't the crystal's.", "An elastically stable crystal can still have unstable vibrations.", "The remaining notes are on the crystal's structure and ground state.", "r²SCAN binds monovalent Cu in oxides too weakly against divalent Cu and the metal, by about 0.1 eV for each Cu atom in our test against measurement. So it makes Cu₂O unstable against CuO and Cu, though the real one is stable.", "r²SCAN puts Cu's and Ag's filled d levels too high, so such a compound's gap is typically 0.8 to 1.5 eV too narrow, and can close."], "values": {"bulk_modulus_GPa": 115, "shear_modulus_GPa": 38.0, "young_modulus_GPa": 103, "poisson_ratio": 0.35, "elastically_stable": true, "elastic_constants_GPa": {"C11": 162, "C12": 70.0, "C13": 87.1, "C22": 160, "C23": 110, "C33": 194, "C44": 36.7, "C55": 63.4, "C66": 22.9, "C15": -16.5, "C25": 18.9, "C35": 20.7, "C46": -1.1}, "density_g_per_cm3": 4.43, "hydrostatic_bulk_modulus_GPa": 112, "bulk_modulus_bounds_GPa": [112, 117], "shear_modulus_bounds_GPa": [34.8, 41.2], "universal_anisotropy_index": 0.95, "bulk_over_shear_modulus": 3.01, "young_moduli_along_x_y_z_GPa": [106, 91.8, 103], "linear_compressibilities_along_x_y_z_per_TPa": [3.74, 3.69, 1.45], "longitudinal_sound_speed_km_per_s": 6.11, "transverse_sound_speed_km_per_s": 2.93, "mean_sound_speed_km_per_s": 3.29, "debye_temperature_K": 421, "minimum_lattice_thermal_conductivity_W_per_m_K": 1.2}, "structure": {"cell": {"a": 6.86, "b": 8.476, "c": 4.922, "beta": 103.93}, "sites": [["Cu", "2a", 0, 0, 0], ["Sc", "2a", 0, 0.6251, 0], ["As", "4c", 0.2104, 0.2865, 0.4104], ["O", "2b", 0, 0.2044, 0.5], ["O", "4c", 0.1155, 0.8075, 0.2853], ["O", "4c", 0.1559, 0.4624, 0.2656], ["O", "4c", 0.246, 0.1485, 0.1795]], "relaxed_in": "r²SCAN", "starting_structure": "a calculated one from the Open Quantum Materials Database"}, "ground_state": {"method": "r²SCAN", "program": "dft", "energy_above_hull_meV_per_atom": 60, "magnetic_order": "none"}, "run_times": {"this_property": ["r²SCAN relaxation in a fixed cell for the elastic constants, 9 runs (11 atoms, 384 k-points): from 31 s (4 steps) to 2.9 min (7 steps) on 16 vCPUs (Intel Xeon), summing to 12 min.", "r²SCAN single point for the elastic constants (11 atoms, 384 k-points): 59 s on 4 vCPUs (Intel Xeon).", "Together these used 3.4 vCPU-hours."]}}